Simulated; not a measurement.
{"material": "GaN, as a (0001) film at -1% biaxial strain", "wanted": "its permittivity, stiffness and piezoelectric constants", "series": ["Wurtzites, in a cell of 48 formula units, as a film at -1% strain: the host changes", "GaN, in a cell of 48 formula units, as a film: the strain changes"], "method": "Plane-wave PAW DFT in our DFT code, at 0 K, in a neutral periodic cell of 48 formula units, Ga48N48, with a smooth cutoff centred at 570 eV (510 in HSE06). Structures were searched with the learned potential PET-MAD, and relaxed on the forces of r²SCAN+rVV10. The film is a bulk cell with no surfaces, whose plane is held at this strain from the same composition's stress-free wurtzite phase (positive is tensile). Its height is free. Values in r²SCAN, PBEsol and LDA are each relaxed again in that functional, on its own lattice. Gaps are between the last filled and the first empty level on four k-points that include Γ, after a search for lower electronic states, and HSE06's are on the r²SCAN+rVV10 structures. Optical permittivities and Born charges are by perturbation theory, on k-points that our DFT code refines. The ions' harmonic response, the stiffness and the Berry phases are by finite differences on a shifted 2×2×2 k-mesh.", "definitions": "Permittivities are relative and at fixed strain, stiffnesses are at fixed field, and piezoelectric constants are the proper ones. All are those of one domain, with no part from moving walls, hopping defects or a change of phase. Axis 3 is c, from a cation to the anion that it bonds along c, and the tensors are averaged about it. d33f = e33/C33 and e31f = e31 − e33·C13/C33 are a clamped film's, kt² = e33²/(e33² + ε₀·ε33·C33), and the sound speed is the longitudinal one at open circuit. Stiffnesses are the slopes of the stress in the strained state, and C13 is that of σ3. The effective polar frequency is that at which one vibration with all the Born charges' strength would give the ions' part of the permittivity. The shifts are means along axis 3, for a field or a strain along it, and linearity is tested only there. Coordinations are Hoppe's effective ones.", "known_errors": ["Mean errors of r²SCAN+rVV10 against measurements at room temperature, with marks that were set beforehand: undoped wurtzites' stiffness, 5% on 15 values (mark 10%); undoped wurtzites' piezoelectric constants, 17% on 6 values (mark 20%); undoped wurtzites' static permittivity, 8% on 5 values (mark 15%); d33 in wurtzite alloys other than AlScN, 57% on 4 values (mark 30%), which misses; their gain in d33, 37% on 6 changes with doping (mark 50%); wurtzites' optical permittivity, 12% on 11 values (mark 10%) and 37% on 5 changes with doping (mark 50%), which misses.", "For GaN alone, the sizes were off by these amounts: static permittivity +0 to +1% (2 values); stiffness −2 to +5% (5 values); optical permittivity +1% (1 value).", "Most alloys' measured values are films' or resonators', and laboratories differ by up to about half, so that error may not all be the method's. Strained films, GaN's piezoelectric constants and hosts other than AlN, GaN and ZnO weren't checked against measurements.", "Against denser k-meshes, in three alloys, the semilocal permittivities, stiffnesses and e33 moved by 0.2% at most, and the shears' e by under 2%.", "In 8 polar cells VASP, along our DFT code's patterns of shifts, differed on average by 12.6% in the ions' part of ε33, 1.2% in e33 and 0.3% in C33.", "In 12 nitride alloys, the standard deviation between two or three quasi-random arrangements was 0 to 8% in e33, 1 to 12% in d33f and 0 to 5% in ε33."], "phases": {"wurtzite": {"static_permittivity_33": {"r²SCAN+rVV10": 10.42, "r²SCAN": 10.52, "PBEsol": 11.04, "LDA": 10.57}, "static_permittivity_11": {"r²SCAN+rVV10": 9.27, "r²SCAN": 9.33, "PBEsol": 9.82, "LDA": 9.45}, "optical_permittivity_33": {"r²SCAN+rVV10": 5.55, "r²SCAN": 5.54, "PBEsol": 6.02, "LDA": 5.82}, "optical_permittivity_11": {"r²SCAN+rVV10": 5.3, "r²SCAN": 5.29, "PBEsol": 5.75, "LDA": 5.56}, "e33_C_per_m2": {"r²SCAN+rVV10": 0.69, "r²SCAN": 0.62, "PBEsol": 0.65, "LDA": 0.71}, "e31_C_per_m2": {"r²SCAN+rVV10": -0.54, "r²SCAN": -0.51, "PBEsol": -0.53, "LDA": -0.56}, "e15_C_per_m2": {"r²SCAN+rVV10": -0.37, "r²SCAN": -0.34, "PBEsol": -0.35, "LDA": -0.37}, "d33f_pm_per_V": {"r²SCAN+rVV10": 1.62, "r²SCAN": 1.48, "PBEsol": 1.61, "LDA": 1.65}, "e31f_C_per_m2": {"r²SCAN+rVV10": -0.71, "r²SCAN": -0.66, "PBEsol": -0.69, "LDA": -0.74}, "thickness_coupling_kt2_percent": {"r²SCAN+rVV10": 1.2, "r²SCAN": 1.0, "PBEsol": 1.0, "LDA": 1.2}, "C33_GPa": {"r²SCAN+rVV10": 426, "r²SCAN": 421, "PBEsol": 403, "LDA": 431}, "C11_GPa": {"r²SCAN+rVV10": 382, "r²SCAN": 379, "PBEsol": 361, "LDA": 384}, "C12_GPa": {"r²SCAN+rVV10": 153, "r²SCAN": 148, "PBEsol": 143, "LDA": 154}, "C13_GPa": {"r²SCAN+rVV10": 103, "r²SCAN": 99, "PBEsol": 97, "LDA": 106}, "C44_GPa": {"r²SCAN+rVV10": 95, "r²SCAN": 96, "PBEsol": 90, "LDA": 95}, "sound_speed_along_c_km_per_s": {"r²SCAN+rVV10": 8.31, "r²SCAN": 8.27, "PBEsol": 8.1, "LDA": 8.27}, "gap_eV": {"r²SCAN+rVV10": 2.41, "r²SCAN": 2.41, "PBEsol": 1.93, "LDA": 2.16, "HSE06": 3.32}, "lattice_constants_A": {"r²SCAN+rVV10": [3.145, 5.199], "r²SCAN": [3.152, 5.21], "PBEsol": [3.151, 5.211], "LDA": [3.121, 5.166]}, "what_explains_them_in_r²SCAN+rVV10": {"c_over_a": 1.653, "mean_u": 0.3741, "least_and_most_buckling_of_a_column_A": [0.65, 0.65], "volume_per_cation_site_A3": 22.27, "density_g_per_cm3": 6.244, "by_element": {"Ga": {"coordination": 4.0, "bond_A": 1.934, "bader_charge_e": 1.67, "born_charge_11_33_e": [2.62, 2.76], "shift_against_N_pm_per_MV_per_cm": 0.22, "shift_against_N_pm_per_percent_of_strain": 0.8}, "N": {"coordination": 4.0, "bond_A": 1.934, "bader_charge_e": -1.67, "born_charge_11_33_e": [-2.62, -2.76]}}, "mean_stress_in_the_plane_GPa": -4.8, "effective_polar_frequency_11_33_per_cm": [572, 545], "ions'_part_of_the_permittivity_33": {"linear": 4.87, "between fields of ±1 MV/cm": 4.87}, "with_the_ions_clamped": {"e33_C_per_m2": -0.9, "C33_GPa": 485}, "ions'_part_of_e33_C_per_m2": {"linear": 1.59, "between strains of ±0.5%": 1.59}}}}, "changes": {"from": "GaN, as a (0001) film at 0% biaxial strain", "the wurtzite phase's static permittivity along c": {"r²SCAN+rVV10": -0.12, "r²SCAN": -0.11, "PBEsol": -0.15, "LDA": -0.13, "methods_agree_on_the_sign": "yes"}, "the wurtzite phase's e33, in C/m²": {"r²SCAN+rVV10": -0.1, "r²SCAN": -0.11, "PBEsol": -0.1, "LDA": -0.1, "methods_agree_on_the_sign": "yes"}, "the wurtzite phase's d33 with its plane clamped, in pm/V": {"r²SCAN+rVV10": -0.34, "r²SCAN": -0.34, "PBEsol": -0.35, "LDA": -0.33, "methods_agree_on_the_sign": "yes"}, "the wurtzite phase's thickness coupling kt², in %": {"r²SCAN+rVV10": -0.4, "r²SCAN": -0.4, "PBEsol": -0.5, "LDA": -0.5, "methods_agree_on_the_sign": "yes"}, "the wurtzite phase's C33, in GPa": {"r²SCAN+rVV10": 22, "r²SCAN": 22, "PBEsol": 21, "LDA": 22, "methods_agree_on_the_sign": "yes"}}, "r²SCAN+rVV10_structure_of_the_wurtzite_phase": {"cell_A": [[9.435, 0.0, 0.0], [0.0, 10.895, 0.0], [0.0, 0.0, 10.398]], "fractional_positions": {"Ga": "0.0000 0.0000 0.0000; 0.1667 0.2500 0.0000; 0.0000 0.1667 0.2500; 0.1667 0.4167 0.2500; 0.0000 0.0000 0.5000; 0.1667 0.2500 0.5000; 0.0000 0.1667 0.7500; 0.1667 0.4167 0.7500; 0.0000 0.5000 0.0000; 0.1667 0.7500 0.0000; 0.0000 0.6667 0.2500; 0.1667 0.9167 0.2500; 0.0000 0.5000 0.5000; 0.1667 0.7500 0.5000; 0.0000 0.6667 0.7500; 0.1667 0.9167 0.7500; 0.3333 0.0000 0.0000; 0.5000 0.2500 0.0000; 0.3333 0.1667 0.2500; 0.5000 0.4167 0.2500; 0.3333 0.0000 0.5000; 0.5000 0.2500 0.5000; 0.3333 0.1667 0.7500; 0.5000 0.4167 0.7500; 0.3333 0.5000 0.0000; 0.5000 0.7500 0.0000; 0.3333 0.6667 0.2500; 0.5000 0.9167 0.2500; 0.3333 0.5000 0.5000; 0.5000 0.7500 0.5000; 0.3333 0.6667 0.7500; 0.5000 0.9167 0.7500; 0.6667 0.0000 0.0000; 0.8333 0.2500 0.0000; 0.6667 0.1667 0.2500; 0.8333 0.4167 0.2500; 0.6667 0.0000 0.5000; 0.8333 0.2500 0.5000; 0.6667 0.1667 0.7500; 0.8333 0.4167 0.7500; 0.6667 0.5000 0.0000; 0.8333 0.7500 0.0000; 0.6667 0.6667 0.2500; 0.8333 0.9167 0.2500; 0.6667 0.5000 0.5000; 0.8333 0.7500 0.5000; 0.6667 0.6667 0.7500; 0.8333 0.9167 0.7500", "N": "0.0000 0.0000 0.1871; 0.1667 0.2500 0.1871; 0.0000 0.1667 0.4371; 0.1667 0.4167 0.4371; 0.0000 0.0000 0.6871; 0.1667 0.2500 0.6871; 0.0000 0.1667 0.9371; 0.1667 0.4167 0.9371; 0.0000 0.5000 0.1871; 0.1667 0.7500 0.1871; 0.0000 0.6667 0.4371; 0.1667 0.9167 0.4371; 0.0000 0.5000 0.6871; 0.1667 0.7500 0.6871; 0.0000 0.6667 0.9371; 0.1667 0.9167 0.9371; 0.3333 0.0000 0.1871; 0.5000 0.2500 0.1871; 0.3333 0.1667 0.4371; 0.5000 0.4167 0.4371; 0.3333 0.0000 0.6871; 0.5000 0.2500 0.6871; 0.3333 0.1667 0.9371; 0.5000 0.4167 0.9371; 0.3333 0.5000 0.1871; 0.5000 0.7500 0.1871; 0.3333 0.6667 0.4371; 0.5000 0.9167 0.4371; 0.3333 0.5000 0.6871; 0.5000 0.7500 0.6871; 0.3333 0.6667 0.9371; 0.5000 0.9167 0.9371; 0.6667 0.0000 0.1871; 0.8333 0.2500 0.1871; 0.6667 0.1667 0.4371; 0.8333 0.4167 0.4371; 0.6667 0.0000 0.6871; 0.8333 0.2500 0.6871; 0.6667 0.1667 0.9371; 0.8333 0.4167 0.9371; 0.6667 0.5000 0.1871; 0.8333 0.7500 0.1871; 0.6667 0.6667 0.4371; 0.8333 0.9167 0.4371; 0.6667 0.5000 0.6871; 0.8333 0.7500 0.6871; 0.6667 0.6667 0.9371; 0.8333 0.9167 0.9371"}}, "run_times": ["one phase's search with PET-MAD, and its r²SCAN+rVV10 relaxations in our DFT code (96 atoms): 48 s on 4 vCPUs (AMD EPYC).", "one phase's r²SCAN+rVV10 relaxations in our DFT code as a clamped film, with starts and steps from PET-MAD (96 atoms): 57 s on 4 vCPUs (AMD EPYC).", "r²SCAN+rVV10 relaxations and responses to fields and strains, for 1 phase, in our DFT code (96 atoms): 81 s on one H200.", "the phases relaxed again in r²SCAN, in our DFT code, with steps from PET-MAD (96 atoms): 84 s on 4 vCPUs (AMD EPYC).", "r²SCAN relaxations and responses to fields and strains, for 1 phase, in our DFT code (96 atoms): 62 s on one H200.", "the phases relaxed again in PBEsol, in our DFT code, with steps from PET-MAD (96 atoms): 50 s on 4 vCPUs (AMD EPYC).", "PBEsol relaxations and responses to fields and strains, for 1 phase, in our DFT code (96 atoms): 53 s on one H200.", "the phases relaxed again in LDA, in our DFT code, with steps from PET-MAD (96 atoms): 70 s on 4 vCPUs (AMD EPYC).", "LDA relaxations and responses to fields and strains, for 1 phase, in our DFT code (96 atoms): 48 s on one H100.", "HSE06 single points in our DFT code, with a search for lower electronic states (96 atoms): 15 s on one H200."]}